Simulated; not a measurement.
{"formula": "BaAgAu2Ga2", "space_group": "P-3m1", "property": "Bader charges", "method": {"name": "r²SCAN, with Bader's analysis of the density", "program": "our DFT code", "known_error": "In our tests on over 100 crystals, our DFT code's and VASP's mean charges of an element differed by 0.01 e in the median, and by about 0.3 e at most, in perchlorates, where our DFT code's match a calculation with all the electrons."}, "notes": ["A Bader charge is not an oxidation state: in a salt it's usually smaller, and in an alloy it also counts how the atoms share the space.", "Our own script averages the atoms' charges, and gives any maximum of the density on a bond between two like atoms of a non-metal or metalloid to those atoms.", "Electrons between the atoms, as in an electride, count as an atom's unless the density has a maximum there.", "The values leave out spin–orbit coupling."], "structure": {"cell": {"a": 4.501, "c": 7.723}, "sites": [["Ba", "1a", 0, 0, 0], ["Ag", "1b", 0, 0, 0.5], ["Au", "2d", "1/3", "2/3", 0.3168], ["Ga", "2d", "1/3", "2/3", 0.6789]], "relaxed_in": "r²SCAN", "starting_structure": "a calculated one from the Alexandria database"}, "values": {"mean_charges_e": {"Ba": 1.33, "Ag": 0.05, "Au": -1.0, "Ga": 0.31}, "mean_basin_volumes_Å3": {"Ba": 28.2, "Ag": 17.8, "Au": 26.9, "Ga": 17.9}}, "ground_state": {"method": "r²SCAN", "program": "our DFT code", "energy_above_hull_meV_per_atom": 29, "magnetic_order": "none"}, "run_times": {"this_property": ["Our DFT code, r²SCAN single point with Bader charges (6 atoms, 847 k-points): 18 s on 4 vCPUs (AMD EPYC)."]}}